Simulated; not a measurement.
{"formula": "TlAlP4O12", "space_group": "C2/m", "property": "relaxed structure and formation energy", "method": {"name": "r²SCAN", "program": "our DFT code", "known_error": "On oxides and halides in our tests, it missed measured formation enthalpies by 0.07 eV per atom and volumes by 1% on average. Its competing phases and elements may have used any of our builds. Put on one zero, their energies agreed within 0.13 meV per atom in nine of ten, but about one magnetic run in fifty ended in another state."}, "notes": ["A learned potential took the relaxation's first steps, and DFT finished it. No distortion of lower symmetry was looked for, except any that an order of spins or orbitals brings, so the crystal may be unstable against one.", "The values with spin–orbit coupling rest on a further run, with no atom moved. All the others leave it out. In our tests on six compounds, our DFT code and VASP differed by 0.01 eV per atom on average in the coupling's effect on the formation energy.", "The hull is built from a list of measured and predicted phases of these elements, in the same method. Most of those were relaxed by a learned potential and then loosely by DFT, which in a few left the potential's cell as it was.", "Without spin–orbit coupling, which lowers free atoms of Tl, Pb, Bi and Po, the cohesive energy is too high.", "A label such as P1 counts that element's sites, in the structure's order.", "The formation energy is relative to hcp Tl, fcc Al, black P (measured enthalpies usually start from red P or else from white P, which lies higher) and O₂ molecules.", "Our list of phases has no other structure of this formula, so none was compared.", "The gap in r²SCAN is typically 20 to 30% too narrow, by our tests.", "With spin–orbit coupling a gap in r²SCAN is usually too narrow, so it needn't be nearer the real one than the gap without."], "structure": {"cell": {"a": 16.739, "b": 12.367, "c": 5.083, "beta": 100.81}, "sites": [["Tl", "4i", 0.0939, 0, 0.7495], ["Al", "4e", 0.25, 0.25, 0], ["P", "8j", 0.0784, 0.2285, 0.1635], ["P", "8j", 0.193, 0.3792, 0.4709], ["O", "4g", 0, 0.2896, 0], ["O", "4i", 0.3345, 0, 0.6012], ["O", "8j", 0.0556, 0.1279, 0.2853], ["O", "8j", 0.1083, 0.3193, 0.3875], ["O", "8j", 0.1401, 0.2225, 0.9838], ["O", "8j", 0.2221, 0.37, 0.7651], ["O", "8j", 0.249, 0.1561, 0.7037]], "relaxed_in": "r²SCAN", "before_relaxation": {"source": "a guess, made by putting other elements into another crystal's structure, and relaxing or resizing it with learned potentials", "space_group": "C2/m", "cell": {"a": 16.771, "b": 12.369, "c": 5.109, "beta": 100.68}, "sites": [["Tl", "4i", 0.0915, 0, 0.7609], ["Al", "4e", 0.25, 0.25, 0], ["P", "8j", 0.0785, 0.2283, 0.1623], ["P", "8j", 0.1926, 0.3789, 0.4686], ["O", "4g", 0, 0.2889, 0], ["O", "4i", 0.3358, 0, 0.5973], ["O", "8j", 0.0564, 0.1267, 0.2815], ["O", "8j", 0.1083, 0.3183, 0.387], ["O", "8j", 0.14, 0.2229, 0.9822], ["O", "8j", 0.2226, 0.3683, 0.7603], ["O", "8j", 0.2499, 0.1544, 0.7089]]}}, "values": {"formation_energy_eV_per_atom": -2.399, "energy_above_hull_meV_per_atom": 0, "cohesive_energy_eV_per_atom": 5.36, "band_gap_eV": 5.8, "gap_is_direct": false, "least_direct_gap_eV": 5.82, "density_g_per_cm3": 3.52, "volume_Å3_per_atom": 14.35, "magnetic_order": "none", "formation_energy_with_spin_orbit_eV_per_atom": -2.388, "band_gap_with_spin_orbit_eV": 5.47, "least_direct_gap_with_spin_orbit_eV": 5.49, "dimensions_of_bonding": 3, "is_polar": false, "nearest_neighbours_Å": {"P–O": 1.47, "Al–O": 1.86, "Tl–O": 2.81}, "neighbours": {"Tl": "10 O at 2.81 to 3.31 Å [2 more O at 3.91 Å]", "Al": "6 O (2 at 1.86, 2 at 1.90 and 2 at 1.91 Å) [AlO₆ octahedron]", "P1 and P2": "4 O at 1.47 to 1.61 Å", "O1, O2 and O4": "2 P at 1.58 to 1.61 Å (124 to 141° apart)", "O3": "1 P at 1.47 Å and 3 Tl (1 at 2.81, 1 at 2.94 and 1 at 3.31 Å)", "O5 and O7": "1 P at 1.50 Å, 1 Al at 1.86 to 1.90 Å (P–O–Al 137 to 139°) and 1 Tl at 3.04 to 3.28 Å", "O6": "1 P at 1.49 Å and 1 Al at 1.91 Å (P–O–Al 133°)"}, "shortest_distances_of_other_pairs_Å": {"Tl–P": 3.56, "Tl–Tl": 3.65}, "lowest_mixture_of_other_formulas": [{"formula": "AlP3O9", "space_group": "P2_1/c", "share_of_atoms": 0.722, "formation_energy_eV_per_atom": -2.554, "structure_is_from": "the Materials Project"}, {"formula": "TlPO3", "space_group": "P-42_1c", "share_of_atoms": 0.278, "formation_energy_eV_per_atom": -1.987, "structure_is_from": "the Materials Project"}], "energy_above_that_mixture_meV_per_atom": -2}, "notes_on_the_results": {"notes": ["Its formula gives only the ratio of its atoms. Judged by their distances, some form P8O24 groups.", "Through its 10 O, Tl shares faces with 2 Tl, edges with 2 Tl, 2 Al and 2 P, and corners with 6 P. Through its 6 O, Al shares edges with 2 Tl, and corners with 6 P. Through its 4 O, P1 shares an edge with 1 Tl, and corners with 2 Tl, 1 Al and 2 P (P–O–P 124 to 131°). Through its 4 O, P2 shares corners with 1 Tl, 2 Al and 2 P (P–O–P 131 to 141°).", "The relaxed crystal is itself among the listed phases, one built by analogy with a form of KAlP₄O₁₂.", "No moments survive from a start with parallel spins.", "The band gap is indirect, from Γ to a point near k = (0, 0.51, 0). At their nearest, the two edges' k-points lie 0.26 Å⁻¹ apart. The least direct gap lies at the zone-boundary point k = (1, 0, −0.5). Here k is in the reciprocal axes of the conventional cell."]}, "run_times": {"relaxation_and_ground_state": ["The learned potential PET-MAD, first guess at the structure, which DFT may not use (36 atoms): 21 s on 4 vCPUs (AMD EPYC).", "Our DFT code, r²SCAN single point (36 atoms, 24 k-points, spin-polarised): 20 s on 16 vCPUs (Intel Xeon).", "Our DFT code, r²SCAN single point (36 atoms, 12 k-points): 19 s on 4 vCPUs (Intel Xeon).", "Our DFT code, r²SCAN relaxation, 2 runs (36 atoms): 23 s (24 k-points, 7 steps) and 39 s (81 k-points, 2 steps) on 16 vCPUs (Intel Xeon).", "Our DFT code, r²SCAN single point with band energies, 3 runs (36 atoms, 24 k-points): from 18 s (bands at 26 k-points) to 34 s (bands at 53 k-points) on 16 vCPUs (Intel Xeon), summing to 76 s.", "Our DFT code, r²SCAN+SOC single point with band energies, 2 runs (36 atoms, 12 k-points): 23 s (bands at 11 k-points) and 30 s (with a search for the band edges over many further k-points) on 16 vCPUs (Intel Xeon).", "Together these used 59 vCPU-minutes."]}}